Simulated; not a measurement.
{"material": "Ru(0001) on ZnGa₂O₄(001) (spinel structure)", "family": "metal films on oxides and halides", "design": {"metal": "Ru(0001)", "substrate": "ZnGa2O4(001)"}, "interface": "Ru(0001) on ZnGa₂O₄(001) (spinel structure)", "metal_structure": "hcp", "model": "A clean film on a clean face, at 0 K. It is strained to a common cell with at least six of its atoms to a layer, and never to a smaller one or a multiple of that, even where the two lattices match, so it usually meets the face at many different sites. The work of adhesion is the work to part them, or twice the metal's surface energy if that is less. The contact angle follows from it by the Young–Dupré equation.", "method": "r²SCAN+rVV10 with PAW at 450 eV, in the DFT code. The learned potential PET-MAD searched for the face's reconstruction and the film's placing, and DFT relaxed the lowest that it found, with the ceramic's lower half held and the film's outer layers rigid. There is no dipole correction. Each material's crystal and surface energy, and an insulator's band edges, were calculated once beforehand, and aren't among this design's timed runs.", "check_against_measurements": {"summary": "The work of adhesion was compared with published wetting, mostly read at second hand (Harding 1970, Ogino 1973, Li 1992, Gladkikh 2015, and others). Nearly all is of liquid drops, whose works were divided by 0.78, the median ratio of the liquids' measured tensions to the calculated surface energies. On 46 pairs, changes were 0.73 J/m² off, against 0.84 for predicting none, but changes of substrate alone were no better than predicting none, and Fe, Co and Ni on silica came out about 1 J/m² too low. So the least change is supported only for a change of metal. A single contact angle, fitted to all pairs, does better, at 0.60. Pairs that reacted in the laboratory were left out, though some are allowed here, such as Ti on MgO. The angle was not scored, and the height and the barrier are unchecked. Three pairs that were found later, on Y₂O₃ and BaTiO₃, were missed by 0.4 to 0.6 J/m², and leave those figures nearly as they are. Only 16 of the listed crystals were compared, so the rest are unchecked, as are films of Sb, Bi and compounds.", "properties": {"work of adhesion": {"bar": "missed, with an error in a change of 0.73 J/m² where at most 0.45 was allowed, and 73% of signs right where 80% were needed", "least_change_taken_as_resolved": "0.8 J/m²"}}, "failed": {"a work of adhesion's change between two substrates": "an error in a change of 0.68 J/m², against a bar of 0.45 and 0.60 for predicting no change"}}, "warnings": ["This face is polar, so half of its outermost plane was moved to the slab's other side. A real one may be compensated otherwise."], "work_of_adhesion_J_per_m2": 1.54, "work_to_part_J_per_m2": 1.54, "work_to_part_before_sides_relax_J_per_m2": 2.1, "work_to_part_by_PET_MAD_J_per_m2": 1.02, "given_back_as_sides_relax_J_per_m2": {"film": 0.12, "ceramic": 0.45}, "contact_angle_degrees": 122, "metal_surface_energy_J_per_m2": 3.24, "ceramic_surface_energy_mean_of_both_faces_J_per_m2": 1.59, "first_layer_above_highest_ceramic_atom_angstrom": 1.84, "first_layer_to_nearest_ceramic_atom": {"Ru–Zn": {"least_angstrom": 2.48, "mean_angstrom": 3.51, "film_atoms": 21, "film_atoms_near_the_least": 6, "near_means_within_angstrom": 0.35}, "Ru–O": {"least_angstrom": 2.25, "mean_angstrom": 2.66, "film_atoms": 21, "film_atoms_near_the_least": 10, "near_means_within_angstrom": 0.35}, "Ru–Ga": {"least_angstrom": 2.52, "mean_angstrom": 3.09, "film_atoms": 21, "film_atoms_near_the_least": 8, "near_means_within_angstrom": 0.35}}, "in_the_top_angstrom_of_a_cell_of_the_bare_face": "1 Zn, 8 O and 4 Ga", "area_angstrom2": 138.0, "film_principal_strains": [0.0655, -0.0199], "angle_as_laid_between_film_shortest_in_plane_bond_and_face_shortest_repeat_degrees": 0.0, "k_mesh": [3, 2, 1], "electron_barrier_with_HSE06_edges_eV": 1.07, "ceramic_HSE06_gap_on_its_mesh_eV": 4.47, "barrier_range_over_the_middle_atoms_eV": 0.61, "barrier_definition": "The bulk's HSE06 conduction edge, lined up on the electrostatic potential at the slab's middle atoms, less the slab's r²SCAN+rVV10 Fermi level. The range is the span of those atoms' line-ups. That span is between single sites of a thin, relaxed slab, and isn't the mean's error. In 173 test designs the innermost atoms alone moved the mean by at most about 0.25 eV.", "bulk_HSE06_and_r2SCAN_edges_seconds_on_16_CPUs": 36, "structure_relaxed_by_PET_MAD": {"cell_angstrom": [[5.874, 5.874, 0.0], [-11.747, 11.747, 0.0], [0.0, 0.0, 26.477]], "elements": ["Zn", "Zn", "O", "O", "O", "O", "O", "O", "O", "O", "Ga", "Ga", "Ga", "Ga", "Ga", "Ga", "Ga", "Ga", "O", "O", "O", "O", "O", "O", "O", "O", "Zn", "Zn", "Zn", "Zn", "O", "O", "O", "O", "O", "O", "O", "O", "Ga", "Ga", "Ga", "Ga", "Ga", "Ga", "Ga", "Ga", "O", "O", "O", "O", "O", "O", "O", "O", "Zn", "Zn", "Zn", "Zn", "O", "O", "O", "O", "O", "O", "O", "O", "Ga", "Ga", "Ga", "Ga", "Ga", "Ga", "Ga", "Ga", "O", "O", "O", "O", "O", "O", "O", "O", "Zn", "Zn", "Zn", "Zn", "O", "O", "O", "O", "O", "O", "O", "O", "Ga", "Ga", "Ga", "Ga", "Ga", "Ga", "Ga", "Ga", "O", "O", "O", "O", "O", "O", "O", "O", "Zn", "Zn", "Ru", "Ru", "Ru", "Ru", "Ru", "Ru", "Ru", "Ru", "Ru", "Ru", "Ru", "Ru", "Ru", "Ru", "Ru", "Ru", "Ru", "Ru", "Ru", "Ru", "Ru", "Ru", "Ru", "Ru", "Ru", "Ru", "Ru", "Ru", "Ru", "Ru", "Ru", "Ru", "Ru", "Ru", "Ru", "Ru", "Ru", "Ru", "Ru", "Ru", "Ru", "Ru", "Ru", "Ru", "Ru", "Ru", "Ru", "Ru", "Ru", "Ru", "Ru", "Ru", "Ru", "Ru", "Ru", "Ru", "Ru", "Ru", "Ru", "Ru", "Ru", "Ru", "Ru", "Ru", "Ru", "Ru", "Ru", "Ru", "Ru", "Ru", "Ru", "Ru", "Ru", "Ru", "Ru", "Ru", "Ru", "Ru", "Ru", "Ru", "Ru", "Ru", "Ru", "Ru"], "positions_angstrom": [[2.903, 7.26, 5.5], [-2.971, 13.133, 5.5], [-0.075, 11.529, 5.812], [-5.949, 17.402, 5.812], [0.06, 5.662, 5.837], [-5.813, 11.536, 5.837], [0.049, 8.982, 5.816], [-5.825, 14.856, 5.816], [-0.064, 3.116, 5.792], [-5.938, 8.99, 5.792], [-7.298, 16.054, 5.978], [-1.425, 10.181, 5.978], [-1.386, 4.456, 6.042], [-7.26, 10.33, 6.042], [1.412, 4.307, 5.982], [-4.461, 10.18, 5.982], [1.374, 10.328, 6.044], [-4.499, 16.202, 6.044], [2.925, 5.505, 5.52], [-2.948, 11.378, 5.52], [-2.939, 5.584, 6.001], [-8.812, 11.458, 6.001], [2.936, 3.104, 6.032], [-2.938, 8.978, 6.032], [-2.947, 3.091, 5.965], [-8.821, 8.965, 5.965], [-0.017, 7.323, 6.826], [-5.89, 13.197, 6.826], [-0.024, 1.449, 6.78], [-5.898, 7.323, 6.78], [1.624, 4.416, 7.949], [-4.25, 10.29, 7.949], [-4.261, 4.379, 7.982], [-10.135, 10.252, 7.982], [4.241, 4.427, 7.955], [-1.633, 10.301, 7.955], [-1.622, 4.367, 7.987], [-7.496, 10.241, 7.987], [-8.805, 14.648, 7.93], [-2.932, 8.774, 7.93], [2.927, 8.798, 8.084], [-2.947, 14.672, 8.084], [-2.933, 5.865, 7.937], [-8.807, 11.738, 7.937], [2.926, 5.813, 8.22], [-2.947, 11.686, 8.22], [-1.61, 7.318, 8.068], [-7.484, 13.192, 8.068], [4.234, 7.297, 8.084], [-1.64, 13.171, 8.084], [-4.289, 7.318, 7.998], [-10.163, 13.192, 7.998], [1.628, 7.296, 8.074], [-4.246, 13.17, 8.074], [-0.0, 10.279, 9.057], [-5.874, 16.152, 9.057], [-0.0, 4.405, 9.057], [-5.874, 10.279, 9.057], [-2.946, 8.674, 9.977], [-8.828, 14.56, 9.98], [2.928, 8.637, 10.087], [-2.945, 14.526, 10.038], [-2.948, 5.99, 9.974], [-8.817, 11.873, 9.973], [2.928, 5.985, 10.161], [-2.956, 11.888, 10.112], [1.445, 1.462, 9.963], [-4.439, 7.317, 9.952], [1.469, 7.338, 10.207], [-4.414, 13.219, 10.138], [-1.456, 7.324, 10.0], [-7.336, 13.212, 9.995], [4.39, 7.316, 10.141], [-1.475, 13.223, 10.127], [0.032, 8.678, 10.209], [-5.854, 14.558, 10.179], [-0.061, 2.789, 10.211], [-5.887, 8.679, 10.152], [0.042, 5.975, 10.282], [-5.848, 11.868, 10.192], [-0.041, 0.124, 10.208], [-5.912, 5.991, 10.188], [2.931, 4.319, 11.296], [-2.977, 10.263, 11.185], [-3.0, 4.435, 11.197], [-8.741, 10.267, 11.136], [-1.333, 7.366, 11.943], [-7.188, 13.213, 11.942], [-1.254, 1.402, 12.293], [-7.197, 7.367, 12.105], [1.335, 1.454, 11.941], [-4.568, 7.353, 11.935], [1.268, 7.394, 12.281], [-4.592, 13.223, 12.164], [-0.038, 5.839, 12.266], [-5.861, 11.731, 12.166], [5.953, 5.831, 12.187], [-0.086, 11.757, 12.177], [-0.015, 8.868, 12.187], [-5.794, 14.723, 12.137], [-0.086, 2.929, 12.167], [-5.874, 8.821, 12.122], [1.266, 4.323, 12.447], [-4.547, 10.274, 12.392], [1.228, 10.337, 12.371], [-4.423, 16.142, 12.34], [-1.401, 10.311, 12.381], [-7.086, 16.126, 12.386], [-1.436, 4.346, 12.399], [-7.152, 10.255, 12.357], [-2.945, 7.834, 12.766], [-8.793, 12.923, 12.843], [4.523, 7.233, 14.528], [0.685, 3.376, 14.683], [-2.067, 3.943, 14.579], [2.541, 5.244, 14.69], [-0.225, 5.864, 14.822], [-3.01, 6.352, 14.783], [-5.722, 7.037, 14.685], [1.666, 7.721, 14.537], [-1.144, 8.286, 14.694], [-3.819, 8.94, 14.809], [-6.912, 9.481, 14.59], [-9.581, 10.048, 14.571], [0.993, 10.322, 14.583], [-1.794, 10.831, 14.588], [-4.764, 11.292, 14.624], [-7.45, 11.986, 14.776], [-10.448, 12.513, 14.672], [-2.752, 13.331, 14.563], [-5.466, 13.873, 14.675], [-8.389, 14.502, 14.783], [-6.567, 16.366, 14.6], [0.161, 1.786, 16.684], [2.148, 3.753, 16.784], [-0.663, 4.266, 16.736], [4.114, 5.717, 16.663], [1.386, 6.298, 16.726], [-1.524, 6.822, 16.792], [-4.232, 7.371, 16.767], [3.279, 8.217, 16.6], [0.502, 8.781, 16.66], [-2.222, 9.378, 16.729], [-5.269, 9.864, 16.727], [-7.965, 10.437, 16.722], [-3.436, 4.802, 16.719], [-0.31, 11.302, 16.66], [-3.158, 11.83, 16.656], [-5.858, 12.402, 16.733], [-8.814, 12.953, 16.754], [-7.147, 7.92, 16.656], [-3.949, 14.367, 16.667], [-6.76, 14.899, 16.722], [-10.774, 10.988, 16.673], [4.503, 7.211, 18.849], [0.587, 3.295, 18.849], [-2.21, 3.855, 18.849], [2.545, 5.253, 18.849], [-0.252, 5.812, 18.849], [-3.049, 6.372, 18.849], [-5.846, 6.931, 18.849], [1.706, 7.77, 18.849], [-1.091, 8.33, 18.849], [-3.888, 8.889, 18.849], [-6.685, 9.449, 18.849], [-9.482, 10.008, 18.849], [0.867, 10.288, 18.849], [-1.93, 10.847, 18.849], [-4.727, 11.406, 18.849], [-7.524, 11.966, 18.849], [-10.321, 12.525, 18.849], [-2.769, 13.364, 18.849], [-5.566, 13.924, 18.849], [-8.363, 14.483, 18.849], [-6.405, 16.441, 18.849], [0.214, 1.804, 20.977], [2.172, 3.761, 20.977], [-0.625, 4.321, 20.977], [4.13, 5.719, 20.977], [1.333, 6.279, 20.977], [-1.464, 6.838, 20.977], [-4.261, 7.398, 20.977], [3.291, 8.237, 20.977], [0.494, 8.796, 20.977], [-2.303, 9.355, 20.977], [-5.1, 9.915, 20.977], [-7.897, 10.474, 20.977], [-3.422, 4.88, 20.977], [-0.345, 11.313, 20.977], [-3.142, 11.873, 20.977], [-5.939, 12.432, 20.977], [-8.736, 12.991, 20.977], [-7.058, 7.957, 20.977], [-3.981, 14.39, 20.977], [-6.778, 14.949, 20.977], [-10.694, 11.034, 20.977]]}, "structure_relaxed_by_DFT": {"cell_angstrom": [[5.874, 5.874, 0.0], [-11.747, 11.747, 0.0], [0.0, 0.0, 26.477]], "elements": ["Zn", "Zn", "O", "O", "O", "O", "O", "O", "O", "O", "Ga", "Ga", "Ga", "Ga", "Ga", "Ga", "Ga", "Ga", "O", "O", "O", "O", "O", "O", "O", "O", "Zn", "Zn", "Zn", "Zn", "O", "O", "O", "O", "O", "O", "O", "O", "Ga", "Ga", "Ga", "Ga", "Ga", "Ga", "Ga", "Ga", "O", "O", "O", "O", "O", "O", "O", "O", "Zn", "Zn", "Zn", "Zn", "O", "O", "O", "O", "O", "O", "O", "O", "Ga", "Ga", "Ga", "Ga", "Ga", "Ga", "Ga", "Ga", "O", "O", "O", "O", "O", "O", "O", "O", "Zn", "Zn", "Zn", "Zn", "O", "O", "O", "O", "O", "O", "O", "O", "Ga", "Ga", "Ga", "Ga", "Ga", "Ga", "Ga", "Ga", "O", "O", "O", "O", "O", "O", "O", "O", "Zn", "Zn", "Ru", "Ru", "Ru", "Ru", "Ru", "Ru", "Ru", "Ru", "Ru", "Ru", "Ru", "Ru", "Ru", "Ru", "Ru", "Ru", "Ru", "Ru", "Ru", "Ru", "Ru", "Ru", "Ru", "Ru", "Ru", "Ru", "Ru", "Ru", "Ru", "Ru", "Ru", "Ru", "Ru", "Ru", "Ru", "Ru", "Ru", "Ru", "Ru", "Ru", "Ru", "Ru", "Ru", "Ru", "Ru", "Ru", "Ru", "Ru", "Ru", "Ru", "Ru", "Ru", "Ru", "Ru", "Ru", "Ru", "Ru", "Ru", "Ru", "Ru", "Ru", "Ru", "Ru", "Ru", "Ru", "Ru", "Ru", "Ru", "Ru", "Ru", "Ru", "Ru", "Ru", "Ru", "Ru", "Ru", "Ru", "Ru", "Ru", "Ru", "Ru", "Ru", "Ru", "Ru"], "positions_angstrom": [[2.903, 7.26, 5.5], [-2.971, 13.133, 5.5], [-0.075, 11.529, 5.812], [-5.949, 17.402, 5.812], [0.06, 5.662, 5.837], [-5.813, 11.536, 5.837], [0.049, 8.982, 5.816], [-5.825, 14.856, 5.816], [-0.064, 3.116, 5.792], [-5.938, 8.99, 5.792], [-7.298, 16.054, 5.978], [-1.425, 10.181, 5.978], [-1.386, 4.456, 6.042], [-7.26, 10.33, 6.042], [1.412, 4.307, 5.982], [-4.461, 10.18, 5.982], [1.374, 10.328, 6.044], [-4.499, 16.202, 6.044], [2.925, 5.505, 5.52], [-2.948, 11.378, 5.52], [-2.939, 5.584, 6.001], [-8.812, 11.458, 6.001], [2.936, 3.104, 6.032], [-2.938, 8.978, 6.032], [-2.947, 3.091, 5.965], [-8.821, 8.965, 5.965], [-0.017, 7.323, 6.826], [-5.89, 13.197, 6.826], [-0.024, 1.449, 6.78], [-5.898, 7.323, 6.78], [1.624, 4.416, 7.949], [-4.25, 10.29, 7.949], [-4.261, 4.379, 7.982], [-10.135, 10.252, 7.982], [4.241, 4.427, 7.955], [-1.633, 10.301, 7.955], [-1.622, 4.367, 7.987], [-7.496, 10.241, 7.987], [-8.805, 14.648, 7.93], [-2.932, 8.774, 7.93], [2.927, 8.798, 8.084], [-2.947, 14.672, 8.084], [-2.933, 5.865, 7.937], [-8.807, 11.738, 7.937], [2.926, 5.813, 8.22], [-2.947, 11.686, 8.22], [-1.61, 7.318, 8.068], [-7.484, 13.192, 8.068], [4.234, 7.297, 8.084], [-1.64, 13.171, 8.084], [-4.289, 7.318, 7.998], [-10.163, 13.192, 7.998], [1.628, 7.296, 8.074], [-4.246, 13.17, 8.074], [0.0, 10.279, 9.057], [-5.874, 16.152, 9.057], [0.0, 4.405, 9.057], [-5.874, 10.279, 9.057], [-2.948, 8.676, 9.962], [-8.83, 14.554, 9.953], [2.929, 8.64, 10.065], [-2.945, 14.524, 10.036], [-2.947, 5.989, 9.955], [-8.816, 11.866, 9.961], [2.928, 5.978, 10.144], [-2.957, 11.89, 10.11], [1.435, 1.458, 9.954], [-4.436, 7.318, 9.952], [1.475, 7.337, 10.216], [-4.411, 13.22, 10.161], [-1.442, 7.316, 9.993], [-7.337, 13.208, 9.992], [4.383, 7.313, 10.164], [-1.474, 13.228, 10.144], [0.033, 8.677, 10.174], [-5.851, 14.553, 10.159], [-0.061, 2.786, 10.17], [-5.891, 8.683, 10.151], [0.052, 5.969, 10.26], [-5.84, 11.868, 10.189], [-0.041, 0.121, 10.184], [-5.923, 5.995, 10.163], [2.925, 4.309, 11.274], [-2.974, 10.263, 11.189], [-2.995, 4.428, 11.19], [-8.748, 10.263, 11.146], [-1.313, 7.364, 11.903], [-7.208, 13.227, 11.91], [-1.259, 1.412, 12.235], [-7.183, 7.358, 12.112], [1.323, 1.469, 11.903], [-4.556, 7.338, 11.898], [1.296, 7.408, 12.222], [-4.615, 13.236, 12.182], [-0.019, 5.844, 12.274], [-5.88, 11.739, 12.17], [5.944, 5.841, 12.174], [-0.075, 11.738, 12.144], [-0.009, 8.854, 12.164], [-5.832, 14.737, 12.117], [-0.08, 2.938, 12.126], [-5.856, 8.813, 12.136], [1.286, 4.303, 12.424], [-4.539, 10.283, 12.396], [1.229, 10.328, 12.34], [-4.452, 16.142, 12.301], [-1.394, 10.3, 12.364], [-7.118, 16.142, 12.362], [-1.432, 4.322, 12.364], [-7.15, 10.255, 12.339], [-2.924, 7.782, 12.727], [-8.815, 12.865, 12.795], [4.506, 7.233, 14.532], [0.681, 3.389, 14.648], [-2.099, 3.931, 14.547], [2.538, 5.24, 14.665], [-0.255, 5.854, 14.781], [-3.017, 6.346, 14.758], [-5.782, 7.007, 14.653], [1.628, 7.719, 14.523], [-1.182, 8.284, 14.677], [-3.898, 8.896, 14.721], [-6.867, 9.473, 14.582], [-9.57, 10.046, 14.56], [0.954, 10.317, 14.577], [-1.845, 10.814, 14.574], [-4.753, 11.304, 14.609], [-7.482, 11.952, 14.714], [-10.442, 12.535, 14.659], [-2.76, 13.359, 14.568], [-5.474, 13.871, 14.633], [-8.364, 14.499, 14.709], [-6.523, 16.41, 14.589], [0.146, 1.792, 16.648], [2.163, 3.746, 16.704], [-0.694, 4.277, 16.686], [4.109, 5.717, 16.624], [1.327, 6.275, 16.674], [-1.513, 6.819, 16.734], [-4.292, 7.372, 16.685], [3.246, 8.214, 16.582], [0.474, 8.778, 16.634], [-2.329, 9.365, 16.678], [-5.224, 9.887, 16.679], [-7.974, 10.441, 16.683], [-3.455, 4.807, 16.677], [-0.363, 11.291, 16.625], [-3.168, 11.841, 16.616], [-5.93, 12.405, 16.681], [-8.8, 12.961, 16.672], [-7.13, 7.926, 16.622], [-3.977, 14.373, 16.631], [-6.787, 14.909, 16.665], [-10.766, 10.994, 16.633], [4.486, 7.207, 18.757], [0.571, 3.292, 18.757], [-2.226, 3.851, 18.757], [2.529, 5.25, 18.757], [-0.268, 5.809, 18.757], [-3.065, 6.368, 18.757], [-5.862, 6.928, 18.757], [1.69, 7.767, 18.757], [-1.107, 8.326, 18.757], [-3.904, 8.886, 18.757], [-6.701, 9.445, 18.757], [-9.498, 10.004, 18.757], [0.85, 10.284, 18.757], [-1.946, 10.843, 18.757], [-4.744, 11.403, 18.757], [-7.54, 11.962, 18.757], [-10.337, 12.522, 18.757], [-2.786, 13.361, 18.757], [-5.583, 13.92, 18.757], [-8.38, 14.48, 18.757], [-6.422, 16.437, 18.757], [0.198, 1.8, 20.885], [2.156, 3.758, 20.885], [-0.641, 4.317, 20.885], [4.114, 5.716, 20.885], [1.317, 6.275, 20.885], [-1.48, 6.834, 20.885], [-4.277, 7.394, 20.885], [3.274, 8.233, 20.885], [0.478, 8.792, 20.885], [-2.32, 9.352, 20.885], [-5.116, 9.911, 20.885], [-7.913, 10.47, 20.885], [-3.438, 4.877, 20.885], [-0.362, 11.31, 20.885], [-3.159, 11.869, 20.885], [-5.956, 12.428, 20.885], [-8.752, 12.988, 20.885], [-7.074, 7.953, 20.885], [-3.998, 14.386, 20.885], [-6.795, 14.946, 20.885], [-10.71, 11.03, 20.885]]}, "run_times": ["search of a film's placings with PET-MAD (196 atoms): 155 s on 16 vCPUs (AMD EPYC).", "r²SCAN+rVV10 relaxation of a slab, 5 runs (84 to 196 atoms): 59 to 1,144 s each on 16 vCPUs (AMD EPYC, Intel Xeon).", "r²SCAN+rVV10 levels of a slab (196 atoms): 266 s on 16 vCPUs (Intel Xeon)."]}